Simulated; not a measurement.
{"formula": "Sc4NiC2Bi", "space_group": "P-6m2", "property": "relaxed structure and formation energy", "method": {"name": "r²SCAN", "program": "dft", "known_error": "On alloys and other crystals with few anions or none in our tests, it missed measured formation enthalpies by 0.05 eV per atom and volumes by 1.5% on average. Its competing phases and elements may have used any of our builds. Put on one zero, their energies agreed within 0.13 meV per atom in nine of ten, but about one magnetic run in fifty ended in another state."}, "notes": ["A learned potential took the relaxation's first steps, and DFT finished it. No distortion of lower symmetry was looked for, except any that an order of spins or orbitals brings, so the crystal may be unstable against one.", "The values with spin–orbit coupling rest on a further run, with no atom moved. All the others leave it out.", "The hull is built from a list of measured and predicted phases of these elements, in the same method. Most of those were relaxed by a learned potential and then loosely by DFT, which in a few left the potential's cell as it was.", "In our tests the cohesive energies of 22 transition metals missed by 0.4 eV per atom on average, and a compound carries its elements' errors in proportion.", "Without spin–orbit coupling, which lowers free atoms of Tl, Pb, Bi and Po, the cohesive energy is too high.", "The states at the Fermi level are averaged over about 0.1 eV.", "A label such as Sc1 counts that element's sites, in the structure's order.", "Our list of phases has no other structure of this formula, so none was compared."], "values": {"formation_energy_eV_per_atom": -0.571, "energy_above_hull_meV_per_atom": 112, "cohesive_energy_eV_per_atom": 5.36, "band_gap_eV": 0.0, "states_at_fermi_level_per_eV_per_atom": 0.35, "unenhanced_sommerfeld_coefficient_mJ_per_K2_per_mol_of_atoms": 0.82, "density_g_per_cm3": 5.77, "volume_Å3_per_atom": 16.96, "magnetic_order": "none", "formation_energy_with_spin_orbit_eV_per_atom": -0.563, "band_gap_with_spin_orbit_eV": 0.0, "states_at_fermi_level_with_spin_orbit_per_eV_per_atom": 0.36, "dimensions_of_bonding": 3, "is_polar": false, "nearest_neighbours_Å": {"Sc–C": 2.26, "Sc–Ni": 2.68, "Sc–Bi": 3.21}, "neighbours": {"Sc1": "3 C at 2.26 Å, 9 Sc (3 at 3.11 and 6 at 3.40 Å) and 3 Bi at 3.21 Å", "Sc2": "3 C at 2.35 Å, 3 Ni at 2.68 Å and 9 Sc (3 at 3.11 and 6 at 3.40 Å)", "Ni": "6 Sc at 2.68 Å [trigonal prism]", "C": "6 Sc (3 at 2.26 and 3 at 2.35 Å) [CSc₆ octahedron, angles 85 to 98°]", "Bi": "6 Sc at 3.21 Å and 6 Bi at 3.40 Å [anticuboctahedron]"}, "shortest_distances_of_other_pairs_Å": {"Ni–Ni": 3.4}, "lowest_mixture_of_other_formulas": [{"formula": "Sc2CBi", "space_group": "P6_3/mmc", "share_of_atoms": 0.417, "formation_energy_eV_per_atom": -0.779, "structure_is_from": "OQMD"}, {"formula": "Sc4C3", "space_group": "I-43d", "share_of_atoms": 0.292, "formation_energy_eV_per_atom": -0.641, "structure_is_from": "the Materials Project"}, {"formula": "ScNi2", "space_group": "Fd-3m", "share_of_atoms": 0.188, "formation_energy_eV_per_atom": -0.488, "structure_is_from": "the Materials Project"}, {"formula": "Sc3CBi", "space_group": "Pm-3m", "share_of_atoms": 0.104, "formation_energy_eV_per_atom": -0.765, "structure_is_from": "OQMD"}], "energy_above_that_mixture_meV_per_atom": 112}, "structure": {"cell": {"a": 3.405, "c": 13.514}, "sites": [["Sc", "2g", 0, 0, 0.3125], ["Sc", "2h", "1/3", "2/3", 0.1343], ["Ni", "1a", 0, 0, 0], ["C", "2i", "2/3", "1/3", 0.2295], ["Bi", "1d", "1/3", "2/3", 0.5]], "relaxed_in": "r²SCAN", "before_relaxation": {"source": "a calculated one from the Open Quantum Materials Database", "space_group": "P-6m2", "cell": {"a": 3.406, "c": 13.641}, "sites": [["Sc", "2g", 0, 0, 0.3124], ["Sc", "2h", "1/3", "2/3", 0.1354], ["Ni", "1a", 0, 0, 0], ["C", "2i", "2/3", "1/3", 0.2297], ["Bi", "1d", "1/3", "2/3", 0.5]]}}, "notes_on_the_results": {"notes": ["Through its 3 C, each Sc shares edges with 3 Sc, and corners with 9 Sc (Sc–C–Sc 93 to 176°). That count leaves out Ni and Bi.", "The formation energy is relative to hcp Sc (ferromagnetic in r²SCAN, unlike the real metal; the moments lower that metal by about 40 meV per Sc atom), ferromagnetic fcc Ni, graphite and rhombohedral Bi.", "No lower state came from starting with parallel or opposed spins."]}, "run_times": {"relaxation_and_ground_state": ["The learned potential PET-OMat, first guess at the structure, which DFT may not use (8 atoms): 7 s on 4 vCPUs (AMD EPYC).", "r²SCAN single point, 8 runs: from 9 s (8 atoms, 300 k-points, light settings) to 39 s (16 atoms, 200 k-points, spin-polarised, light settings) on 4 vCPUs (AMD EPYC), summing to 2.2 min.", "r²SCAN single point, 2 runs (16 atoms, spin-polarised, light settings): 21 s (150 k-points) and 27 s (200 k-points) on 16 vCPUs (AMD EPYC).", "r²SCAN relaxation (8 atoms, 363 k-points, 5 steps): 16 s on 4 vCPUs (AMD EPYC).", "r²SCAN relaxation (8 atoms, 900 k-points, 5 steps): 13 s on 16 vCPUs (AMD EPYC).", "r²SCAN single point with band energies (8 atoms, 432 k-points, bands at 144 k-points): 17 s on 4 vCPUs (AMD EPYC).", "r²SCAN single point with density of states (8 atoms, 243 k-points, 1,944-point k-mesh for the density of states): 22 s on 4 vCPUs (AMD EPYC).", "r²SCAN+SOC single point with density of states (8 atoms, 243 k-points, 1,944-point k-mesh for the density of states): 22 s on 16 vCPUs (AMD EPYC).", "Together these used 35 vCPU-minutes."]}}